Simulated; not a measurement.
{"formula": "AgBi2InSe5", "space_group": "Cmc2_1", "property": "band gap", "method": {"name": "HSE06, without phonons or spin–orbit coupling, but for the values that name the coupling", "program": "dft", "known_error": "In our tests on 56 compounds of Tl, Pb or Bi, HSE06 without spin–orbit coupling missed the measured gap by 0.5 eV on average, and was usually too wide."}, "notes": ["The change that spin–orbit coupling makes to the gap is from HSE06 made self-consistent with it.", "In our tests on 16 gaps under 4 eV, HSE06 with the coupling was 0.2 eV narrower than measured on average, and it can be 1 eV narrower in an ionic crystal.", "The remaining notes are on the crystal's structure and ground state.", "The ground state's band edges weren't searched for again with spin–orbit coupling, so its gap with that may be too wide. The ground state's two gaps alone don't show whether spin–orbit coupling has inverted the bands."], "structure": {"cell": {"a": 4.071, "b": 18.286, "c": 13.137}, "sites": [["Ag", "4a", 0, 0.015, 0], ["Bi", "4a", 0, 0.3462, 0.2749], ["Bi", "4a", 0, 0.4066, 0.7305], ["In", "4a", 0, 0.2965, 0.9818], ["Se", "4a", 0, 0.0082, 0.6953], ["Se", "4a", 0, 0.1469, 0.9242], ["Se", "4a", 0, 0.2026, 0.3248], ["Se", "4a", 0, 0.2227, 0.6145], ["Se", "4a", 0, 0.4387, 0.9327]], "relaxed_in": "r²SCAN+rVV10", "starting_structure": "a calculated one from the Alexandria database"}, "values": {"band_gap_eV": 1.39, "gap_type": "direct", "valence_top_at": "Γ", "conduction_bottom_at": "Γ", "least_direct_gap_eV": 1.39, "band_gap_with_spin_orbit_eV": 1.05, "least_direct_gap_with_spin_orbit_eV": 1.05}, "ground_state": {"method": "r²SCAN+rVV10", "program": "dft", "energy_above_hull_meV_per_atom": 56, "band_gap_eV": 0.93, "band_gap_with_spin_orbit_eV": 0.64, "magnetic_order": "none"}, "run_times": {"this_property": ["HSE06 single point with band energies (18 atoms, 40 k-points, bands at 4 k-points): 1.9 min on 32 vCPUs (Intel Xeon).", "HSE06 single point with band energies, 2 runs (18 atoms, bands at 5 k-points): 21 s (10 k-points) and 65 s (20 k-points) on 16 vCPUs.", "HSE06 single point (18 atoms, 40 k-points): 1.7 min on 32 vCPUs (Intel Xeon).", "HSE06 single point, 2 runs (18 atoms): 29 s (20 k-points) and 39 s (10 k-points) on 16 vCPUs.", "HSE06+SOC single point (18 atoms, 20 k-points): 8.9 min on 32 vCPUs (Intel Xeon).", "Together these used 7.4 vCPU-hours."]}}